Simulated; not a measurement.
{"formula": "Sr3MnSi2O8", "space_group": "P-3m1", "property": "refractive index and optical absorption", "method": {"name": "r²SCAN+U by independent particles, moved to HSE06's gap, without excitons, local fields, phonons or spin–orbit coupling", "program": "dft", "known_error": "We have no test on magnets, and in our tests on 54 other crystals with direct gaps over 1.2 eV, it missed the refractive index measured below the gap by 3% on average."}, "notes": ["In a magnet one shift for all transitions is crude, and those within an ion's own shell, which colour many such crystals, are missing.", "The onsets share the error of HSE06's gap. We have no test on such salts of divalent manganese, and in our tests on ten ionic halides without moments, to which it gave 4 to 6 eV, HSE06 was 1.1 to 2.6 eV narrower than the measured band gap.", "The remaining notes are on the crystal's structure and ground state.", "In our tests on oxides of divalent Mn or Ni, the gap in r²SCAN with a U was mostly too narrow, by up to 1.8 eV.", "r²SCAN+U can choose the wrong magnetic order, or give one to a crystal that really has none."], "values": {"refractive_index_at_long_wavelengths": 1.75, "electronic_permittivity": 3.08, "refractive_index_at_589_nm": 1.77, "refractive_index_at_589_nm_by_polarisation": {"across c": 1.76, "along c": 1.8}, "birefringence_at_long_wavelengths": 0.042, "birefringence_at_589_nm": 0.043, "abbe_number": 56, "onset_of_direct_absorption_at_1_per_μm_eV": 5.91, "onset_above_band_gap_eV": 0.94, "onset_of_direct_absorption_at_10_per_μm_eV": 6.95, "direct_absorption_at_589_nm_per_μm": 0, "efficiency_of_an_ideal_solar_cell_0.5_μm_thick_by_direct_absorption_percent": 0.0}, "structure": {"cell": {"a": 5.519, "c": 6.988}, "sites": [["Sr", "1a", 0, 0, 0], ["Sr", "2d", "1/3", "2/3", 0.3425], ["Mn", "1b", 0, 0, 0.5], ["Si", "2d", "1/3", "2/3", 0.7852], ["O", "2d", "1/3", "2/3", 0.0131], ["O", "6i", 0.1754, 0.8246, 0.6928]], "relaxed_in": "r²SCAN+U (U = 1.7 eV on Mn)", "starting_structure": "a calculated one from the Alexandria database"}, "ground_state": {"method": "r²SCAN+U", "program": "dft", "energy_above_hull_meV_per_atom": 15, "magnetic_order": "antiferromagnetic"}, "notes_on_the_results": {"notes": ["Every transition is moved up by 0.87 eV, which makes the least direct gap 4.97 eV, as in HSE06. That is also its band gap.", "The transition across r²SCAN+U's least direct gap is forbidden or nearly so: its Kane energy 2|p|²/m is under 0.01 eV. The first transition at that point whose mean Kane energy is 1 eV or more lies 1.41 eV higher.", "Direct absorption that is under 1 per μm, but can still matter in a thick piece, begins at the least direct gap of 4.97 eV.", "Some polarisation reaches 1 per μm at 5.76 eV, and each has done so by 6.05 eV. But they don't all reach it at once until 6.40 eV.", "Up to 12 eV, the mean ε₂, smoothed, has a peak of 4.5 at 10.0 eV."]}, "run_times": {"this_property": ["HSE06 single point with band energies (28 atoms, 18 k-points, bands at 7 k-points, spin-polarised): 68 s on 16 vCPUs (AMD EPYC).", "r²SCAN+U single point with independent-particle optics, 2 runs (28 atoms, 144 k-points, spin-polarised): 70 s (1 k-point for the optics, 88 empty bands) and 29 min (121 empty bands) on 16 vCPUs (AMD EPYC).", "Together these used 8.4 vCPU-hours."]}}